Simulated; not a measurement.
{"formula": "La5Pd2Sn", "space_group": "I4/mcm", "property": "Bader charges", "method": {"name": "r²SCAN, with Bader's analysis of the density", "program": "our DFT code", "known_error": "In our tests on over 100 crystals, our DFT code's and VASP's mean charges of an element differed by 0.01 e in the median, and by about 0.3 e at most, in perchlorates, where our DFT code's match a calculation with all the electrons."}, "notes": ["Sites are numbered by element in the order of the structure's list, and are given only where an element's atoms differ by 0.05 e or more.", "A Bader charge is not an oxidation state: in a salt it's usually smaller, and in an alloy it also counts how the atoms share the space.", "Our own script averages the atoms' charges, and gives any maximum of the density on a bond between two like atoms of a non-metal or metalloid to those atoms.", "Electrons between the atoms, as in an electride, count as an atom's unless the density has a maximum there.", "The values leave out spin–orbit coupling."], "caution": "The crystal's structure or ground state is in some doubt; see the notes after the results.", "values": {"mean_charges_e": {"La": 1.09, "Pd": -1.74, "Sn": -1.99}, "charges_of_unlike_sites_e": {"La1": 1.17, "La2": 1.07}, "mean_basin_volumes_Å3": {"La": 27.1, "Pd": 30.5, "Sn": 42.9}}, "structure": {"cell": {"a": 8.273, "c": 14.006}, "sites": [["La", "4c", 0, 0, 0], ["La", "16l", 0.1577, 0.6577, 0.1412], ["Pd", "8h", 0.3658, 0.8658, 0], ["Sn", "4a", 0, 0, 0.25]], "relaxed_in": "r²SCAN", "starting_structure": "a calculated one from the Alexandria database"}, "ground_state": {"method": "r²SCAN", "program": "our DFT code", "energy_above_hull_meV_per_atom": 16, "magnetic_order": "ferromagnetic", "kind_of_order_is_decided_in_this_method": false}, "notes_on_the_results": {"notes": ["The remaining notes are on the crystal's structure and ground state.", "The magnetic order is undecided, since the lowest states are too close to rank with confidence. DFT often gives a metal weak moments that the real one lacks, so this one's may not be real."]}, "run_times": {"this_property": ["Our DFT code, r²SCAN single point with Bader charges (16 atoms, 200 k-points, spin-polarised): 55 s on 16 vCPUs (AMD EPYC)."]}}